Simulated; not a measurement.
{"formula": "CaPt3Ga2", "space_group": "P6/mmm", "property": "surface energy and work function", "of": {"face": "(2 0 -2 1)", "termination": "half a plane of Ca, with Ga at 0.69 Å beneath it as cut"}, "method": {"name": "r²SCAN on a slab", "program": "dft", "known_error": "In our r²SCAN tests, work functions were 0.2 eV too low on average and up to 0.7 (37 faces of 16 crystals), and five elements' mean surface energies within 21% of measurement; compounds' are untested."}, "notes": ["The surface stress is rough: in our test on one face of a metal, it went from 0.8 to 1.9 N/m with the mesh and the thickness.", "The cut leaves half of one plane on each side, and a face that ends in a whole plane can have very different values.", "The slab is bare and stoichiometric. A learned potential (PET-OMat) chose its cut and starting positions, from which r²SCAN relaxed it. A reconstruction may have been missed, and no other thickness was tried.", "The values leave out spin–orbit coupling."], "structure": {"cell": {"a": 5.597, "c": 3.936}, "sites": [["Ca", "1a", 0, 0, 0], ["Pt", "3g", 0.5, 0, 0.5], ["Ga", "2c", "1/3", "2/3", 0]], "relaxed_in": "r²SCAN", "starting_structure": "a calculated one from the Open Quantum Materials Database", "slab": {"atoms": 60, "thickness_A": 10.3, "surface_cell": {"a": 9.66, "b": 11.19, "gamma": 106.8}}}, "values": {"surface_energy_J_per_m2": 1.3, "work_function_eV": 4.18, "tensile_surface_stress_averaged_over_directions_N_per_m": 1.7, "outer_atoms_move_out_from_slab_middle_A": {"Ca": -0.38}}, "ground_state": {"method": "r²SCAN", "program": "dft", "energy_above_hull_meV_per_atom": 0, "magnetic_order": "none"}, "notes_on_the_results": {"notes": ["The cut breaks 19.3 Ca–Pt (3.42 Å), 11.6 Pt–Ga (2.55 Å), 9.7 Ca–Ga (3.23 Å), 7.7 Pt–Pt (2.80 Å) and 1.9 Ca–Ca (3.94 Å) bonds per nm², for the two new faces together.", "Another cut of this face gives 1.33 J/m², as the mean of its two sides."]}, "run_times": {"this_property": ["The learned potential PET-OMat, first guess at the structure, which DFT may not use (6 atoms): 10 s on 4 vCPUs (AMD EPYC).", "The learned potential PET-OMat, screening and relaxations of candidate slabs, 3 runs (at most 112 atoms): from 37 s (1 face) to 4.0 min (11 faces) on 16 vCPUs, summing to 5.8 min.", "r²SCAN relaxation in a fixed cell, 7 runs (cell with vacuum): from 20 s (18 atoms, 70 k-points, 5 steps) to 2.9 min (60 atoms, 16 k-points, 5 steps) on 16 vCPUs, summing to 7.5 min.", "r²SCAN single point, 10 runs: from 20 s (18 atoms, 140 k-points, cell with vacuum) to 2.6 min (48 atoms, 60 k-points, cell with vacuum) on 16 vCPUs, summing to 13 min.", "r²SCAN single point, 3 runs (6 atoms): from 17 s (1,700 k-points) to 1.7 min (1,920 k-points) on 4 vCPUs (Intel Xeon), summing to 3.0 min.", "Together these used 7.1 vCPU-hours.", "These runs were for 7 cuts of its faces together."]}}